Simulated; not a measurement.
{"formula": "AgC4N3", "space_group": "Ima2", "property": "Pockels effect", "method": {"name": "r²SCAN perturbation theory for χ⁽²⁾, the Raman tensors and the Born charges, and r²SCAN+rVV10 finite displacements for the vibrations at Γ, in a clamped cell at 0 K and at low optical frequency", "program": "The DFT code, with our own scripts for combining those by Veithen, Gonze and Ghosez's formula", "known_error": "In our tests on ten bulk crystals with gaps over 1.5 eV in r²SCAN, a main entry was typically 16% from the measured one and 0.6 to 1.3 times it, but three or four times off against films of AlN and GaN, and other entries were rougher."}, "notes": ["r is in Voigt's notation, with x, y and z along a, b and c. Symmetry gives the entries that aren't listed, and all change sign in the inverted crystal.", "Each largest value is over all polarisations of the light and directions of the field. The field's sense, which isn't given, is the one that makes r positive, and its parts' signs follow that.", "A field E changes the refractive index n by −n³rE/2.", "The CN groups are held in one orientation here. In a real crystal such groups often turn or are disordered, which can average their share of the effect away.", "The remaining notes are on the crystal's structure and ground state.", "The gap in r²SCAN+rVV10 is typically 20 to 30% too narrow, by our tests."], "values": {"largest_r_pm_per_V": 3.66, "largest_n3r_pm_per_V": 21.2, "largest_n3r_over_the_permittivity_along_the_field_pm_per_V": 3.89, "of_the_largest_r": {"light_polarised": "along b", "field": "along c", "electrons_part_pm_per_V": -0.7, "ions_part_pm_per_V": 4.36, "clamped_permittivity_along_the_field": 5.43, "vibrations_that_give_most": [{"frequency_cm-1": 41, "part_pm_per_V": 2.47, "kinetic_energy": "93% on Ag"}, {"frequency_cm-1": 115, "part_pm_per_V": 1.51, "kinetic_energy": "74% on N and 19% on C"}]}, "of_the_largest_n3r": {"light_polarised": "along c", "field": "along c", "refractive_index": 1.897, "r_pm_per_V": 3.1, "electrons_part_pm_per_V": 0.13, "ions_part_pm_per_V": 2.97, "vibrations_that_give_most": [{"frequency_cm-1": 41, "part_pm_per_V": 2.56, "kinetic_energy": "93% on Ag"}, {"frequency_cm-1": 115, "part_pm_per_V": 0.95, "kinetic_energy": "74% on N and 19% on C"}]}, "r_pm_per_V": {"r23": 3.66, "r33": -3.1, "r13": 2.29, "r42": 2.19, "r51": 0.81}, "electrons_parts_pm_per_V": {"r23": -0.7, "r33": -0.13, "r13": 0.33, "r42": -0.51, "r51": 0.36}, "ions_parts_pm_per_V": {"r23": 4.36, "r33": -2.97, "r13": 1.96, "r42": 2.7, "r51": 0.44}, "refractive_indices_for_light_polarised": {"along a": 1.975, "along b": 1.627, "along c": 1.897}}, "structure": {"cell": {"a": 7.872, "b": 9.461, "c": 6.375}, "sites": [["Ag", "4b", 0.25, 0.1395, 0], ["C", "4b", 0.25, 0.5525, 0.0734], ["C", "4b", 0.25, 0.6247, 0.8824], ["C", "8c", 0.0955, 0.6599, 0.789], ["N", "4b", 0.25, 0.0053, 0.7337], ["N", "8c", 0.0355, 0.1892, 0.2169]], "relaxed_in": "r²SCAN+rVV10", "starting_structure": "a calculated one from the Materials Project"}, "ground_state": {"method": "r²SCAN+rVV10", "program": "dft", "energy_above_hull_meV_per_atom": 525, "magnetic_order": "none"}, "notes_on_the_results": {"notes": ["The electrons' response keeps r²SCAN's own gap, which is about 3.7 eV on its k-mesh, though a mesh can miss the band edges. The cell is clamped, as above its acoustic resonances, so the part that a piezoelectric strain adds is left out.", "An assumed error of 0.06 eV/Å² in the force constants could change the largest r by about 0.49 pm/V.", "An assumed error of 0.06 eV/Å² in the force constants could change the r in the largest n³r by about 0.46 pm/V.", "The ratio of n³r to the clamped permittivity along the field is largest for about the same light and field as n³r. That permittivity is 5.43."]}, "run_times": {"this_property": ["r²SCAN DFPT Raman tensors and χ⁽²⁾ with their ground state (16 atoms, 3×3×3 k-mesh, 4×4×4 k-mesh for the density and further k-points of its own for the field's response): 52 s on 16 vCPUs (Intel Xeon).", "r²SCAN+rVV10 finite-difference Γ-point phonons with their ground state (16 atoms, 45 k-points): 93 s on 16 vCPUs (Intel Xeon).", "r²SCAN DFPT permittivity and Born charges with their ground state (16 atoms, 45 k-points, further k-points of its own for the field's response): 31 s on 4 vCPUs (Intel Xeon 6975P-C).", "Together these used 41 vCPU-minutes."]}}